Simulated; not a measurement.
{"formula": "KTlO2", "space_group": "R-3m", "property": "point defect", "of": {"defect": "interstitial H"}, "method": {"name": "DD-RSH-CAM supercell at one k-point, with the atoms held where r²SCAN left them after a search in PBEsol, and corrected for its size", "program": "VASP 6.6.1, with our DFT code for the band gap and the permittivities, and pydefect 0.10.1 for the correction", "known_error": "Hydrogen's levels were 0.13 eV from measured ones on average in eight semiconductors."}, "notes": ["Charges from +1 to −1 were calculated, in a supercell of 64 atoms whose images lie 10.0 Å apart. There, at one mean-value k-point, away from Γ, VASP relaxed ten defect structures with PBEsol, and then, with r²SCAN, the best at each charge that the defect held. A relaxation stops, often at its first step in the second functional, once it is predicted to gain under 4 meV more in the first or 8 meV in the second, and that gain is counted. One that runs out of steps may have up to 50 meV left. The size correction (after Kumagai and Oba) uses a static permittivity of 7.9 to 15.1 by axis.", "Only its likeliest places were calculated, so a lower one may have been missed. Only the nearest neighbours are listed, so longer bonds may be left out.", "The remaining notes are on the crystal's structure and ground state.", "The gap in r²SCAN is typically 20 to 30% too narrow, by our tests."], "caution": "Some of these results are doubtful; see the notes after them.", "values": {"host_band_gap_eV": 3.0, "stable_charges": [1, 0], "transition_levels": [{"charges": "+1/0", "above_valence_band_eV": 2.97, "below_conduction_band_eV": 0.03, "kind": "shallow donor"}]}, "structure": {"cell": {"a": 3.449, "c": 18.302}, "sites": [["K", "3a", 0, 0, 0], ["Tl", "3b", 0, 0, 0.5], ["O", "6c", 0, 0, 0.232]], "relaxed_in": "r²SCAN", "starting_structure": "a calculated one from the Materials Project"}, "ground_state": {"method": "r²SCAN", "program": "our DFT code", "energy_above_hull_meV_per_atom": 0, "magnetic_order": "none"}, "notes_on_the_results": {"notes": ["VASP then ran DD-RSH-CAM on two of the defect's structures and on the perfect cell, with the atoms held. Those are the states that were stable in r²SCAN or might become so, and the hybrid hasn't tested any other charge. The valence-band top is the perfect cell's highest level, moved by r²SCAN's step from its k-point to the true top, and the gap of 3.0 eV is DD-RSH-CAM's by our DFT code. These values leave out spin–orbit coupling, which narrows the ground state's gap by 0.05 eV. DD-RSH-CAM's share of exact exchange falls from 100% at short range to 22% at long range, which is the inverse of the crystal's electronic permittivity, and is half way between at 0.4 Å.", "As the Fermi level rises through the gap, the defect's charge goes from +1 to 0. (+1/0) is shallow: no deeper state of its electron was found, and a hydrogen-like model with a calculated band mass of 0.32 free-electron masses binds it by roughly 0.03 eV. No negative state was found to be stable in the gap.", "Counting from the valence-band top, the study from r²SCAN's energies, in HSE06's gap of 2.1 eV, has (+1/0) shallow, about 0.03 eV from the conduction-band bottom by a hydrogen-like model.", "At a charge of +1, it has 1 O at 0.97 Å.", "In DD-RSH-CAM some of the charge is in a band at a charge of 0, so that state is left out.", "These further numbers aren't settled. A state at a charge of 0 isn't counted, since some of the charge is in a band. If it is counted, then by DD-RSH-CAM's own states, at +1 and 0, (+1/0) lies 0.38 eV inside the conduction band. The energy of so spread an electron depends on the cell. At its one k-point, the perfect crystal's lowest empty level lies 0.76 eV above the conduction-band bottom, and the electron gains up to 0.39 eV by exchange with itself.", "A shallow level's depth isn't the hybrid's own, since the model takes its mass and permittivity from the study in r²SCAN. In our tests on nine oxides of Zn, Cd or main-group metals, DD-RSH-CAM's gap was always wider than the measured one, by 0.7 eV on average. So this gap may be too wide, and levels may lie nearer one edge or both than is given."]}, "run_times": {"this_property": ["Our DFT code, r²SCAN DFPT permittivity and Born charges with their ground state (4 atoms, 432 k-points, further k-points of its own for the field's response): 28 s on 4 vCPUs (AMD EPYC).", "Our DFT code, RPA@r²SCAN dielectric matrix at one q-point with its ground state (4 atoms, 16 k-points, 564 empty bands, 150 eV screening cutoff): 4 s on 4 vCPUs (Intel Xeon).", "Our DFT code, DD-RSH-CAM single point (4 atoms, 256 k-points): 12 s on 16 vCPUs (AMD EPYC).", "Our DFT code, r²SCAN single point (4 atoms, 196 k-points): 5 s on 4 vCPUs (AMD EPYC).", "Our DFT code, HSE06 single point (4 atoms, 256 k-points): 10 s on 16 vCPUs (AMD EPYC).", "Our DFT code, r²SCAN single point with band energies (4 atoms, 432 k-points, bands at 4 k-points): 5 s on 4 vCPUs (AMD EPYC).", "Our DFT code, r²SCAN DFPT Γ-point phonons, permittivity and Born charges with their ground state (4 atoms, 432 k-points, further k-points of its own for the field's response): 13 s on 16 vCPUs (AMD EPYC).", "pydefect, finite-size charge corrections, 15 runs: 2 s each on 4 vCPUs, summing to 30 s.", "Its runs, timed or not, include those on the perfect crystal, and the semilocal search for the defect's structures."]}}